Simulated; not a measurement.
{"series": "CH3N(CH)CH3* → CH3N(C)CH3* + H*, on the clean faces of conductors", "what_changes": "the face", "about": "These values are gathered from the members' own records, and the series may have further members that aren't given here. A pair of members is compared in the methods that have both. The methods disagree on it if two put it in opposite orders, each by more than any stated margin, and it's otherwise too close to tell if one is within that margin. Signs are counted likewise. A percentage is null where the mean size is within the margin. Agreement between methods doesn't show that they're right.", "quantities": [{"quantity": "the reaction's energy, in eV", "methods_and_checks": ["Plane-wave PAW DFT. rev-vdW-DF2 made the structures and vibrations, from starts that learned potentials proposed, and r²SCAN+rVV10, optB88-vdW and RPBE are single points on those structures. optB88-vdW is close kin to rev-vdW-DF2, so their agreement shows little, and RPBE has no dispersion, so it binds large fragments too weakly. A star marks what is adsorbed. Each fragment is alone in its cell on a clean face, where a film that grows is crowded and rough. Energies are electronic, with no zero-point energy unless they say so. Against 9 binding energies of H, O and small molecules on Ru, Rh and Ir, derived from measurements, the mean absolute error was 0.33 eV (29% of the mean size) in rev-vdW-DF2, 0.49 (43%) in r²SCAN+rVV10, 0.33 (29%) in optB88-vdW and 0.29 (25%) in RPBE. In rev-vdW-DF2, all of them were too strong. RPBE's error is mostly that of NH₃ and two alkanes, which it binds too weakly or not at all. In rev-vdW-DF2, 7 differences between them of over 0.2 eV (0.61 on average) were 25% off, and 100% had the right sign. So rev-vdW-DF2 missed our pass mark (0.2 eV and 25%, with differences under 50% off and 85% right in sign). Trends between faces are barely tested. No measured case had a halogen, a precursor or a large ligand, or was on Mo or a compound."], "members": [{"member": "Co(0001)", "rev-vdW-DF2": -0.71, "r²SCAN+rVV10": -0.56, "optB88-vdW": -0.72, "RPBE": -0.93}, {"member": "CoAl(110)", "rev-vdW-DF2": -1.17, "r²SCAN+rVV10": -1.36, "optB88-vdW": -1.09, "RPBE": -1.29}, {"member": "Cu(111)", "rev-vdW-DF2": -0.04, "r²SCAN+rVV10": -0.17, "optB88-vdW": 0.02, "RPBE": 0.0}, {"member": "NiAl(110)", "rev-vdW-DF2": -0.01, "r²SCAN+rVV10": -0.13, "optB88-vdW": 0.13, "RPBE": -0.2}, {"member": "Rh(111)", "rev-vdW-DF2": -0.56, "r²SCAN+rVV10": -0.57, "optB88-vdW": -0.5, "RPBE": -0.8}, {"member": "RhAl(110)", "rev-vdW-DF2": -0.45, "r²SCAN+rVV10": -0.5, "optB88-vdW": -0.34, "RPBE": -0.33}, {"member": "Ru(0001)", "rev-vdW-DF2": -0.66, "r²SCAN+rVV10": -0.77, "optB88-vdW": -0.58, "RPBE": -0.7}, {"member": "W(110)", "rev-vdW-DF2": -0.59, "r²SCAN+rVV10": -0.7, "optB88-vdW": -0.57, "RPBE": -0.64}], "agreement": {"margin": 0.05, "all methods but RPBE": {"on_each_member's_sign": {"agree": 6, "disagree": 1, "too_close_to_tell": 1}, "on_each_pair's_order": {"agree": 22, "disagree": 2, "too_close_to_tell": 4}}, "all methods": {"on_each_member's_sign": {"agree": 6, "disagree": 1, "too_close_to_tell": 1}, "on_each_pair's_order": {"agree": 21, "disagree": 5, "too_close_to_tell": 2}}, "r²SCAN+rVV10 against rev-vdW-DF2": {"on_each_member's_sign": {"agree": 6, "disagree": 0, "too_close_to_tell": 2}, "on_each_pair's_order": {"agree": 23, "disagree": 1, "too_close_to_tell": 4}, "mean_difference": -0.0713, "mean_absolute_difference_as_percent_of_the_mean_size": 20.8, "mean_absolute_difference_in_changes_between_members_as_percent_of_their_mean_size": 26.3}, "optB88-vdW against rev-vdW-DF2": {"on_each_member's_sign": {"agree": 6, "disagree": 0, "too_close_to_tell": 2}, "on_each_pair's_order": {"agree": 24, "disagree": 0, "too_close_to_tell": 4}, "mean_difference": 0.0675, "mean_absolute_difference_as_percent_of_the_mean_size": 13.4, "mean_absolute_difference_in_changes_between_members_as_percent_of_their_mean_size": 13.0}, "RPBE against rev-vdW-DF2": {"on_each_member's_sign": {"agree": 6, "disagree": 0, "too_close_to_tell": 2}, "on_each_pair's_order": {"agree": 24, "disagree": 1, "too_close_to_tell": 3}, "mean_difference": -0.0875, "mean_absolute_difference_as_percent_of_the_mean_size": 24.3, "mean_absolute_difference_in_changes_between_members_as_percent_of_their_mean_size": 35.8}}}, {"quantity": "the barrier, as the rise from the reactants to the highest of them, the top and the products, in eV", "methods_and_checks": ["Plane-wave PAW DFT. rev-vdW-DF2 made the structures and vibrations, from starts that learned potentials proposed, and r²SCAN+rVV10, optB88-vdW and RPBE are single points on those structures. optB88-vdW is close kin to rev-vdW-DF2, so their agreement shows little, and RPBE has no dispersion, so it binds large fragments too weakly. A star marks what is adsorbed. Each fragment is alone in its cell on a clean face, where a film that grows is crowded and rough. Energies are electronic, with no zero-point energy unless they say so. Against 15 barriers of small molecules on Ru, Rh, Ir and NiAl, derived from measurements (three are those of functionals that match molecular beams, one of them RPBE), the mean absolute error was 0.41 eV (46% of the mean size) in rev-vdW-DF2, 0.50 (55%) in r²SCAN+rVV10, 0.35 (39%) in optB88-vdW and 0.16 (18%) in RPBE. On average rev-vdW-DF2 put the 7 from the gas 0.56 eV (77%) too low, the 5 splittings on the surface 0.29 eV (31%) too low and the 3 recombinations 0.28 eV (22%) too high. In rev-vdW-DF2, 29 differences between them of over 0.2 eV (0.87 on average) were 58% off, and 86% had the right sign. So rev-vdW-DF2 missed our pass mark (0.2 eV and 25%, with differences under 50% off and 85% right in sign). RPBE met it. Trends between faces are barely tested. No measured case had a halogen, a precursor or a large ligand, or was on Mo or a silicide."], "members": [{"member": "Co(0001)", "rev-vdW-DF2": 0.09, "r²SCAN+rVV10": 0.19, "optB88-vdW": 0.1, "RPBE": 0.0}, {"member": "CoAl(110)", "note": "The saddle's mode hardly changes the reacting C–H distance, so it's mainly another motion, such as a turn, a slide or an approach to the slab.", "r²SCAN+rVV10": 0.06, "optB88-vdW": 0.2, "RPBE": 0.17}, {"member": "Cu(111)", "rev-vdW-DF2": 0.65, "r²SCAN+rVV10": 0.58, "optB88-vdW": 0.73, "RPBE": 0.74}, {"member": "NiAl(110)", "rev-vdW-DF2": 0.79, "r²SCAN+rVV10": 0.73, "optB88-vdW": 0.93, "RPBE": 0.58}, {"member": "Rh(111)", "rev-vdW-DF2": 0.45, "r²SCAN+rVV10": 0.44, "optB88-vdW": 0.53, "RPBE": 0.38}, {"member": "RhAl(110)", "rev-vdW-DF2": 0.45, "r²SCAN+rVV10": 0.42, "optB88-vdW": 0.56, "RPBE": 0.6}, {"member": "Ru(0001)", "rev-vdW-DF2": 0.06, "r²SCAN+rVV10": 0.0, "optB88-vdW": 0.15, "RPBE": 0.05}, {"member": "W(110)", "rev-vdW-DF2": 0.39, "r²SCAN+rVV10": 0.4, "optB88-vdW": 0.4, "RPBE": 0.36}]}]}